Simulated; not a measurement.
{"formula": "Ba2RhPdIn6", "space_group": "Immm", "property": "relaxed structure and formation energy", "method": {"name": "r²SCAN", "program": "dft", "known_error": "On alloys and other crystals with few anions or none in our tests, it missed measured formation enthalpies by 0.05 eV per atom and volumes by 1.5% on average."}, "notes": ["A learned potential took the relaxation's first steps, and DFT finished it. No distortion of lower symmetry was looked for, except any that an order of spins or orbitals brings, so the crystal may be unstable against one.", "The hull is built from a list of measured and predicted phases of these elements, in the same method. Most of those were relaxed by a learned potential and then loosely by DFT, which in a few left the potential's cell as it was.", "In our tests the cohesive energies of 22 transition metals missed by 0.4 eV per atom on average, and a compound carries its elements' errors in proportion.", "The states at the Fermi level are averaged over about 0.1 eV.", "A label such as In1 counts that element's sites, in the structure's order.", "Our list of phases has no other structure of this formula, so none was compared."], "values": {"formation_energy_eV_per_atom": -0.505, "energy_above_hull_meV_per_atom": 111, "cohesive_energy_eV_per_atom": 3.31, "band_gap_eV": 0.0, "states_at_fermi_level_per_eV_per_atom": 0.34, "unenhanced_sommerfeld_coefficient_mJ_per_K2_per_mol_of_atoms": 0.8, "density_g_per_cm3": 6.92, "volume_Å3_per_atom": 28.14, "magnetic_order": "none", "dimensions_of_bonding": 3, "is_polar": false, "nearest_neighbours_Å": {"Rh–In": 2.57, "Pd–In": 2.59, "Ba–In": 3.68}, "neighbours": {"Ba": "12 In at 3.68 to 3.75 Å, 2 Pd at 4.27 Å, 2 Rh at 4.28 Å and 1 Ba at 4.31 Å", "Rh": "6 In (2 at 2.57 and 4 at 2.62 Å) [octahedron, angles 74 to 106°]", "Pd": "6 In (2 at 2.59 and 4 at 2.65 Å) [octahedron, angles 74 to 106°]", "In1": "1 Rh at 2.57 Å, 1 Pd at 2.59 Å (Rh–In–Pd 180°), 8 In (4 at 3.67 and 4 at 3.71 Å) and 4 Ba (2 at 3.71 and 2 at 3.72 Å)", "In2": "1 Rh at 2.62 Å, 1 Pd at 2.65 Å (Rh–In–Pd 164°), 2 In at 3.15 and 3.18 Å and 4 Ba (2 at 3.68 and 2 at 3.75 Å) [4 more In at 3.67 to 3.71 Å]"}, "lowest_mixture_of_other_formulas": [{"formula": "BaIn2", "space_group": "Imma", "share_of_atoms": 0.46, "formation_energy_eV_per_atom": -0.655, "structure_is_from": "the Materials Project"}, {"formula": "Rh5In6", "space_group": "P-3m1", "share_of_atoms": 0.22, "formation_energy_eV_per_atom": -0.512, "structure_is_from": "our own calculations"}, {"formula": "BaPdIn2", "space_group": "Cmcm", "share_of_atoms": 0.187, "formation_energy_eV_per_atom": -0.685, "structure_is_from": "the Materials Project"}, {"formula": "Pd2In3", "space_group": "P-3m1", "share_of_atoms": 0.133, "formation_energy_eV_per_atom": -0.556, "structure_is_from": "the Materials Project"}], "energy_above_that_mixture_meV_per_atom": 111}, "structure": {"cell": {"a": 7.368, "b": 7.393, "c": 10.331}, "sites": [["Ba", "4i", 0, 0, 0.2915], ["Rh", "2b", 0, 0.5, 0.5], ["Pd", "2d", 0.5, 0, 0.5], ["In", "4j", 0.5, 0, 0.249], ["In", "8n", 0.2156, 0.2134, 0]], "relaxed_in": "r²SCAN", "before_relaxation": {"source": "a calculated one from the Alexandria database", "space_group": "Immm", "cell": {"a": 7.432, "b": 7.452, "c": 10.416}, "sites": [["Ba", "4i", 0, 0, 0.2904], ["Rh", "2b", 0, 0.5, 0.5], ["Pd", "2d", 0.5, 0, 0.5], ["In", "4j", 0.5, 0, 0.2489], ["In", "8n", 0.2167, 0.2143, 0]]}}, "notes_on_the_results": {"notes": ["The formation energy is relative to bcc Ba, fcc Rh, fcc Pd (ferromagnetic in r²SCAN, unlike the real metal; the moments lower it by about 10 meV per atom) and tetragonal In.", "No lower state came from starting with parallel or opposed spins."]}, "run_times": {"relaxation_and_ground_state": ["The learned potential PET-MAD, first guess at the structure, which DFT may not use (10 atoms): 13 s on 4 vCPUs (AMD EPYC).", "r²SCAN single point, 6 runs (10 atoms): from 19 s (5×5×5 k-mesh, light settings) to 90 s (5×5×5 k-mesh, spin-polarised, light settings) on 4 vCPUs, summing to 4.5 min.", "r²SCAN single point, 4 runs (20 atoms, 64 k-points, spin-polarised, light settings): 66 to 76 s each on 16 vCPUs (AMD EPYC), summing to 4.6 min.", "r²SCAN relaxation (10 atoms, 5×5×5 k-mesh, 6 steps): 52 s on 16 vCPUs (AMD EPYC).", "r²SCAN single point with band energies (10 atoms, 180 k-points, bands at 153 k-points): 23 s on 16 vCPUs (AMD EPYC).", "Together these used 1.9 vCPU-hours."]}}